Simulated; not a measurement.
{"formula": "ErCu3O2(SeO3)2Cl", "space_group": "Pmmn", "property": "dielectric response", "method": {"name": "r²SCAN finite displacements for the vibrations and the Born charges, by forces and Berry phases, and HSE06 perturbation theory for the electronic permittivity, at 0 K, in its magnetic order", "program": "our DFT code", "known_error": "In our tests of this method on magnetic insulators in which HSE06 gave a value, most of them with a U, the electronic permittivity was typically 5% from the measured one (12 crystals, whose mean errors reached 10%), and the static one typically 7% (15, many measured at room temperature, whose mean errors reached 21%), but no tested crystal had 4f in the core."}, "notes": ["Perturbation theory here doesn't take r²SCAN with spin, so the electronic permittivity is HSE06's, on the same structure.", "The indices and the reflectance, at normal incidence, hold well below the gap and above the vibrations, and the polarisability is by Clausius and Mossotti's relation. A single permittivity is a mean over directions, and the single index and the reflectance follow from the mean electronic permittivity. The principal indices are listed lowest first, and the birefringence is their spread.", "Tensors have x along a and y in the plane of a and b, and a Born tensor is that of the atom at its site's listed position, with a row for each direction of the field. An element's sites are numbered in the structure's order.", "The listed frequencies are harmonic, at Γ and transverse, with each degenerate set given once. Stability away from Γ wasn't calculated.", "The remaining notes are on the crystal's structure and ground state.", "Er is calculated as trivalent, with its 4f electrons held in the core, so their moment and levels are left out. Its PAW file is pslibrary's, regenerated with an added f projector that was set by agreement with VASP.", "r²SCAN can choose the wrong magnetic order, or give one to a crystal that really has none."], "caution": "Some of these results are doubtful; see the notes after them.", "values": {"static_permittivity": 20.2, "electronic_permittivity": 3.74, "ionic_permittivity": 16.4, "refractive_index": 1.93, "principal_refractive_indices": [1.888, 1.953, 1.962], "birefringence": 0.073, "reflectance_below_the_gap": 0.101, "electronic_polarisability_Å3_per_formula_unit": 23.4, "static_permittivity_tensor": [[34.3, 0, 0], [0, 17.9, 0], [0, 0, 8.21]], "electronic_permittivity_tensor": [[3.85, 0, 0], [0, 3.82, 0], [0, 0, 3.57]], "born_charges_e": [{"site": "Er", "mean": 4.34, "tensor": [[4.26, 0, 0], [0, 4.5, 0], [0, 0, 4.27]]}, {"site": "Cu1", "mean": 1.72, "tensor": [[1.26, 0, 0], [0, 2.1, 0], [0, 0, 1.78]]}, {"site": "Cu2", "mean": 1.79, "tensor": [[2.01, 0.13, -0.33], [0.28, 1.67, 0.01], [-0.04, 0.24, 1.7]]}, {"site": "Se", "mean": 2.61, "tensor": [[3.39, 0, 0], [0, 2.59, 0.74], [0, 0.9, 1.85]]}, {"site": "Cl", "mean": -1.52, "tensor": [[-1.68, 0, 0], [0, -1.72, 0], [0, 0, -1.17]]}, {"site": "O1", "mean": -1.63, "tensor": [[-1.86, 0, 0], [0, -1.67, -0.05], [0, -0.13, -1.36]]}, {"site": "O2", "mean": -1.71, "tensor": [[-0.98, 0, 0], [0, -2.62, -0.23], [0, 0.52, -1.54]]}, {"site": "O3", "mean": -1.67, "tensor": [[-2.24, 0.27, 0.95], [0.65, -1.21, -0.35], [0.27, 0, -1.55]]}], "infrared_active_frequencies_cm-1": [34, 56, 70, 82, 104, 109, 115, 121, 140, 142, 147, 176, 189, 190, 197, 210, 220, 242, 267, 281, 294, 300, 311, 345, 428, 430, 460, 463, 508, 519, 541, 545, 599, 624, 681, 703, 780, 792, 820], "permittivity_that_each_adds": [8.48, 3.13, 0.22, 0.38, 0.37, 0.91, 0.34, 0.02, 0.18, 0.01, 0.02, 0.01, 0.43, 0.16, 0.16, 0.09, 0.01, 0.05, 0.1, 0.07, 0.05, 0.05, 0.01, 0.03, 0.0, 0.0, 0.0, 0.03, 0.25, 0.0, 0.01, 0.13, 0.24, 0.0, 0.21, 0.17, 0.04, 0.0, 0.01], "other_optical_frequencies_cm-1": [42, 48, 66, 77, 88, 89, 90, 95, 112, 113, 133, 135, 140, 147, 162, 165, 178, 185, 189, 193, 217, 230, 290, 292, 317, 331, 337, 361, 378, 389, 393, 413, 413, 467, 505, 517, 534, 541, 552, 585, 587, 686, 705, 717, 719, 748, 788, 816], "highest_polar_longitudinal_frequency_cm-1": 824}, "structure": {"origin_choice": 2, "cell": {"a": 6.266, "b": 9.402, "c": 6.958}, "sites": [["Er", "2a", 0.25, 0.25, 0.2641], ["Cu", "2a", 0.25, 0.25, 0.7942], ["Cu", "4c", 0, 0, 0], ["Se", "4e", 0.25, 0.5616, 0.5892], ["Cl", "2b", 0.25, 0.75, 0.1436], ["O", "4e", 0.25, 0.1121, 0.9969], ["O", "4e", 0.25, 0.1195, 0.5734], ["O", "8g", 0.0375, 0.5893, 0.7387]], "relaxed_in": "r²SCAN", "starting_structure": "a measured one from the Crystallography Open Database"}, "ground_state": {"method": "r²SCAN", "program": "our DFT code", "energy_above_hull_meV_per_atom": 0, "magnetic_order_without_4f_moments": "ferromagnetic", "kind_of_order_is_decided_in_this_method": false}, "notes_on_the_results": {"notes": ["Of the 16.4 that the ions add to the mean permittivity, 8.48 comes from the vibration at 34 cm⁻¹ (kinetic energy 67% Cl and 33% Cu) and 3.13 from that at 56 cm⁻¹ (61% Cl and 35% Cu). The polar vibrations' mean frequency, weighted by what each adds and taken over inverse squares, is 44 cm⁻¹.", "The lowest optical vibration's kinetic energy is 67% Cl and 33% Cu, and the highest one's 92% O.", "Where the gap without exact exchange is narrow or closed, as it is here, HSE06's electronic permittivity can be far off.", "The structure's symmetry forbids piezoelectricity.", "For comparison, the crystal was relaxed again and calculated wholly in PBEsol, with a U of 7 eV on Cu. Its volume there is 0.3% smaller. Its gap on the k-mesh is then 1.43 eV. That gives a mean electronic permittivity of 4.60 and no firm static one, with the lowest vibration at 53i cm⁻¹. That relaxation, and any run in PBEsol with phonons or Berry phases, count in this record's times, but not in its values.", "The remaining notes are on the crystal's structure and ground state.", "The magnetic order is undecided, since the lowest states are too close to rank with confidence.", "The gap depends on the order: in r²SCAN and on the same k-points, another state, with opposed spins and no net moment, has a gap that is 0.11 eV wider.", "Without a U, the gap in r²SCAN of a compound with moments on an open d shell can be several times too narrow."]}, "run_times": {"this_property": ["Our DFT code, r²SCAN finite-difference Γ-point phonons with their ground state, 2 runs (30 atoms, spin-polarised): 49 min (72 k-points) and 2.7 h (240 k-points) on 16 vCPUs (Intel Xeon).", "Our DFT code, r²SCAN single point with Berry-phase polarisation, 31 runs (30 atoms, 144 k-points, spin-polarised): 27 s to 3.6 min each on 16 vCPUs, summing to 58 min.", "Our DFT code, HSE06 single point (30 atoms, 24 k-points, spin-polarised): 6.2 min on 16 vCPUs (AMD EPYC).", "Our DFT code, HSE06 DFPT permittivity and Born charges with their ground state (30 atoms, 24 k-points, spin-polarised): 61 min on 32 vCPUs (Intel Xeon).", "Our DFT code, PBEsol+U single point, 2 runs (30 atoms, 24 k-points, spin-polarised): 83 s to 1.9 min each on 4 vCPUs (Intel Xeon).", "Our DFT code, PBEsol+U search for the lowest filling of the orbitals (30 atoms, 8 k-points, spin-polarised, light settings): 8.1 min on 4 vCPUs (Intel Xeon).", "Our DFT code, PBEsol+U relaxation, 2 runs (30 atoms, spin-polarised): 1.9 min (24 k-points, 7 steps) and 2.0 min (96 k-points, 2 steps) on 16 vCPUs (Intel Xeon).", "Our DFT code, PBEsol+U single point with band energies, 3 runs (30 atoms, 96 k-points, spin-polarised): from 36 s (bands at 30 k-points) to 1.9 min (bands at 54 k-points) on 16 vCPUs, summing to 3.7 min.", "Our DFT code, PBEsol+U DFPT Γ-point phonons, permittivity and Born charges with their ground state (30 atoms, 36 k-points, 144-point k-mesh for the field's response in a reduced basis, spin-polarised): 46 min on 16 vCPUs (Intel Xeon).", "Together these used 120 vCPU-hours."]}}